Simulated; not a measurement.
{"formula": "TaCrIr2", "space_group": "I4/mmm", "property": "electric field gradients and quadrupole couplings", "method": {"name": "r²SCAN", "program": "dft", "known_error": "These runs use the DFT code's usual PAW data, as the ground state did."}, "notes": ["The gradients are for atoms at rest. Vzz is the tensor's principal value of largest size. A coupling is the size of eQVzz/h, for the isotope's tabulated quadrupole moment Q (Stone, IAEA, INDC(NDS)-0833, 2021).", "Spin–orbit coupling is left out, which can move the gradients at and beside Ta and Ir. In our tests it moved some heavy elements' by next to nothing, and Bi's in Bi₂Se₃ by over half.", "The gradients are those of the magnetic state, whose order, uneven filling of the orbitals or slight distortion can give a site a gradient or an asymmetry that the structure's symmetry forbids. Where it makes a site's atoms differ, the largest is given. An NQR line leaves out the hyperfine field of that order, which would split it.", "The remaining notes are on the crystal's structure and ground state.", "r²SCAN puts the magnetic metals Cr, Fe and Co too low in energy beside many of their compounds, so one that has been made can seem unstable, most of all where that element is among its competing phases.", "r²SCAN can give a metal moments that are too large, or that the real one lacks, and can choose the wrong order."], "caution": "Some of these results are doubtful; see the notes after them.", "values": {"sites": {"Ta": {"Vzz_1e21_V_per_m2": -6.31, "asymmetry": 0.38, "isotope": "181Ta", "quadrupole_coupling_size_MHz": 483, "highest_NQR_line_MHz": 102}, "Cr": {"Vzz_1e21_V_per_m2": -1.59, "asymmetry": 0.5, "isotope": "53Cr", "quadrupole_coupling_size_MHz": 5.75, "highest_NQR_line_MHz": 2.99}, "Ir": {"Vzz_1e21_V_per_m2": 3.44, "asymmetry": 0.21, "Vzz_axis": "along c", "isotope": "191Ir", "quadrupole_coupling_size_MHz": 67.8, "highest_NQR_line_MHz": 34.2}}}, "structure": {"cell": {"a": 4.022, "c": 7.385}, "sites": [["Ta", "2a", 0, 0, 0], ["Cr", "2b", 0, 0, 0.5], ["Ir", "4d", 0, 0.5, 0.25]], "relaxed_in": "r²SCAN", "starting_structure": "a calculated one from the Alexandria database"}, "ground_state": {"method": "r²SCAN", "program": "dft", "energy_above_hull_meV_per_atom": 40, "magnetic_order": "antiferromagnetic"}, "notes_on_the_results": {"notes": ["By Löwdin's projections in the DFT code, Ir's d orbitals hold 7.95 electrons, and dxy + dx²−y² − (dxz + dyz)/2 − dz² is −0.06, with z along the axis of Vzz. These counts move charge from anions to cations, so they compare only between sites with like neighbours, and to about 0.03 electron. A positive imbalance makes Vzz more positive, but uneven p orbitals, which aren't counted, often outweigh it.", "The gradient at Ir is less sure than the known error says.", "At Ta and Cr, a coarser mesh of k-points may change the gradient by up to a quarter, or by 0.04 × 10²¹ V/m² where it is small."]}, "run_times": {"this_property": ["r²SCAN single point with electric field gradients (8 atoms, 3,630 k-points, spin-polarised): 2.8 min on 16 vCPUs (Intel Xeon).", "r²SCAN single point with electric field gradients on a coarser k-mesh as a check (8 atoms, 1,728 k-points, spin-polarised): 1.8 min on 16 vCPUs (Intel Xeon).", "r²SCAN single point (8 atoms, 720 k-points, spin-polarised): 49 s on 16 vCPUs (Intel Xeon).", "Together these used 87 vCPU-minutes."]}}